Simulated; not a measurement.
{"formula": "Mg2ZnTe3", "space_group": "Cc", "property": "point defect", "of": {"defect": "Li on Mg's site", "site": ["Mg", "4a", 0, 0.0841, 0]}, "method": {"name": "r²SCAN+rVV10 supercell at one k-point, searched from several starting structures in PBEsol, corrected for its size, and set against HSE06's band edges", "program": "VASP 6.6.1, with our DFT code for the band edges and the permittivity, and pydefect 0.10.1 for the correction", "known_error": "Twenty-four acceptors' levels were 0.26 eV from measured ones on average, and mostly too deep, and localised holes were up to 0.8 eV too deep; formation energies were 0.5 eV off for Schottky and Frenkel pairs, nearly all in halides, and a like calculation of neutral oxygen vacancies was 0.8 eV off."}, "notes": ["The remaining notes are on the crystal's structure and ground state.", "The gap in r²SCAN+rVV10 is typically 20 to 30% too narrow, by our tests.", "With spin–orbit coupling a gap in r²SCAN+rVV10 is usually too narrow, so it needn't be nearer the real one than the gap without."], "caution": "Some of these results are doubtful; see the notes after them.", "structure": {"cell": {"a": 7.737, "b": 13.444, "c": 7.714, "beta": 109.17}, "sites": [["Mg", "4a", 0, 0.0841, 0], ["Mg", "4a", 0.0006, 0.253, 0.5006], ["Zn", "4a", 0.0012, 0.4199, 0.0014], ["Te", "4a", 0.3633, 0.4159, 0.1189], ["Te", "4a", 0.3799, 0.2421, 0.6199], ["Te", "4a", 0.3824, 0.077, 0.1364]], "relaxed_in": "r²SCAN+rVV10", "starting_structure": "a calculated one from the Alexandria database"}, "values": {"host_band_gap_eV": 2.93, "stable_charges": [0, -1], "further_charges_may_be_stable": true, "transition_levels": [{"charges": "0/-1", "above_valence_band_eV": 0.52, "below_conduction_band_eV": 2.4}], "formation_energy_with_fermi_level_at_valence_band_top_eV": {"0": 0.96, "-1": 1.49}, "formation_energy_with_fermi_level_in_mid_gap_eV": 0.02, "growth_for_these_energies": {"favours_the_defect": "most", "chemical_potentials_from_elements_at_0_K_eV": {"Li": -1.72, "Mg": -1.97}, "in_equilibrium_with": ["the phases into which the crystal would decompose, in its place", "solid MgTe from the Materials Project", "solid Li₂Te from the Materials Project", "solid MgTe₂ from the Materials Project"]}, "unpaired_electrons": {"0": 1, "-1": 0}}, "ground_state": {"method": "r²SCAN+rVV10", "program": "our DFT code", "energy_above_hull_meV_per_atom": 14, "magnetic_order": "none"}, "notes_on_the_results": {"notes": ["Charges from +1 to −1 were calculated, in a supercell of 48 atoms whose images lie 11.8 Å apart. There, at one mean-value k-point, away from Γ, VASP relaxed ten defect structures with PBEsol, and then, with r²SCAN+rVV10, the best at each charge that the defect held. A relaxation stops, often at its first step in the second functional, once it is predicted to gain under 4 meV more in the first or 8 meV in the second, and that gain is counted. One that runs out of steps may have up to 50 meV left. The size correction (after Kumagai and Oba) uses a static permittivity of 8.2. Of two sites it is on the one that is lowest at a charge of −1, by 0.01 eV in PBEsol. Its other charges were started only there, and on another site its levels may differ.", "Aligned by the mean electrostatic potential, HSE06's valence-band top lies 0.27 eV below r²SCAN+rVV10's, and its conduction-band bottom 0.06 eV above r²SCAN+rVV10's, whose gap is 2.59 eV with the supercell's settings. These values leave out spin–orbit coupling, which narrows the ground state's gap by 0.25 eV. Unless it is said below, a deep level stays put while those edges move, so its depth changes by that edge's shift.", "At the level (0/−1) the hole is localised on a single Te (one with 1 Li, 2 Mg and 1 Zn neighbours), though it is at the point of spreading. Its energy is taken from the orbital that it empties, in the distorted cell with that orbital filled, since r²SCAN would spread it out, and moves with the valence-band top from r²SCAN to HSE06. In our tests holes that spread this far over their neighbours came out 0.2 to 0.3 eV too deep in a cell of the usual size. It isn't known whether the defect can turn positive, since no starting structure put a second hole into the first one's distortion.", "At a charge of −1, it has 4 Te at 2.71 Å, where Mg had 4 Te at 2.78 Å. At a charge of 0 the defect has the localised hole. 52% of its orbital is on one Te, with 7% on another Te nearby. The first Te's bond to Zn, of 2.62 Å, lengthens by 0.08 Å, its bond to Li, of 2.71 Å, lengthens by 0.38 Å, and its 2 bonds to Mg, of 2.75 Å, lengthen by 0.11 Å. The Te moves 0.28 Å relative to those neighbours.", "These energies put the crystal 14 meV per atom above its competing phases of other formulas, which is within the functional's error, so it is taken as level with them, which narrows the chemical potentials' range or fixes them.", "The following capture's numbers are only for information, and aren't settled, since the carrier is loosely trapped, and in GaN such a one's emission came out 0.8 eV too low. At a charge of 0 the defect can capture an electron from the conduction-band bottom, which frees 2.41 eV. The atoms then move, by 3.9 amu^½ Å in mass-weighted distance, and give 0.45 eV to phonons, so the emission peaks at 1.95 eV. Of that relaxation, 0.09 eV is the correction for the cell's size, mostly for the ions' polarisation beyond it. The motion and its forces are only those within the cell. By the forces that set off that motion, the phonons' mean energy is 27 meV, and so the Huang–Rhys factor is 17. That makes the band 0.26 eV wide at half its height in the cold, and 0.38 eV at 300 K. The two states' parabolas cross 2.1 eV up, which is the classical barrier to capture without light. Any error in HSE06's gap passes into these energies.", "These further numbers aren't settled. A state at a charge of +1 isn't counted, since this method can't put a further, loosely held hole on the same footing as the trapped first one. If it is counted, then by r²SCAN+rVV10's own states, at +1 and −1, without the trapped one, (+1/−1) lies 0.07 eV above the valence-band top.", "With the Fermi level less than 1.44 eV below the conduction-band bottom its energy is below zero, so it would form until it had pushed the Fermi level back.", "Only the nearest neighbours are listed, so longer bonds may be left out. HSE06 often makes so wide a gap too narrow, by a few tenths of an eV or, in the widest, by over 2 eV, so levels may lie further from one edge or both than is given, and one just inside the true gap may be missed. The edges' error also passes into the formation energies of charged states, and of those with a shallow or localised carrier."]}, "run_times": {"this_property": ["Our DFT code, r²SCAN single point, 2 runs (12 atoms): 28 s (3×3×3 k-mesh) and 40 s (5×5×5 k-mesh) on 4 vCPUs.", "Our DFT code, r²SCAN single point with band energies, 3 runs (12 atoms): from 17 s (4×4×4 k-mesh, bands at 4 k-points) to 2.6 min (3×3×3 k-mesh, bands at 80 k-points) on 4 vCPUs, summing to 3.2 min.", "Our DFT code, HSE06 single point with band energies (12 atoms, 3×3×3 k-mesh, bands at 3 k-points): 75 s on 16 vCPUs (AMD EPYC).", "Our DFT code, r²SCAN DFPT Γ-point phonons, permittivity and Born charges with their ground state (12 atoms, 36 k-points, further k-points of its own for the field's response): 8.8 min on 4 vCPUs (Intel Xeon Platinum 8259CL).", "pydefect, finite-size charge corrections, 16 runs: 2 to 4 s each on 4 vCPUs (AMD EPYC), summing to 42 s.", "Its runs, timed or not, include those on the perfect crystal, and any on an element, but not those behind its hull of competing phases."]}}